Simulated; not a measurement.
{"formula": "Na3AuO2", "space_group": "P4_2/mnm", "property": "Seebeck coefficient against doping and temperature", "of": {"carriers": "electrons"}, "method": {"name": "Boltzmann equation at a constant relaxation time, on HSE06's bands with spin–orbit coupling, as our own script fitted them to its levels and r²SCAN's", "program": "The DFT code and BoltzTraP2 26.3.1", "known_error": "In our only tests with gaps over 1 eV in r²SCAN, on three oxides and TiCoSb, whose gaps reach 2.2 eV, it fell short of all 14 measured coefficients, typically by a third. Our checks add no k-points between the lines that a note describes, so a value can occasionally be off by several times what they show, above all where many bands cross near an edge, as in a supercell."}, "notes": ["Each mass is that of one parabolic band with as many electrons and the same conductivity or Seebeck coefficient.", "The values without an axis are for grains of all orientations side by side.", "While one sign of carrier conducts, the coefficient depends on how the relaxation time changes with energy, and not on its length. The second set of values has scattering in proportion to the density of states, which in doped crystals missed measurements by more, nearly always falling short, and sometimes had the wrong sign.", "Doping only moves the Fermi level in the static crystal's bands, which is crude at 10²¹ per cm³. Phonon drag and polarons are left out, and whether the crystal can be so doped or so heated isn't calculated.", "The remaining notes are on the crystal's structure and ground state.", "In our tests on compounds of Rh, Ir, Pd, Pt or Au with oxygen or a halogen, the gap in r²SCAN was typically 30 to 50% narrower than HSE06's, which may itself be too wide."], "caution": "Some of these results are doubtful; see the notes after them.", "structure": {"cell": {"a": 9.655, "c": 4.566}, "sites": [["Na", "4f", 0.1561, 0.1561, 0], ["Na", "8i", 0.1507, 0.4857, 0], ["Au", "4g", 0.1672, 0.8328, 0], ["O", "8i", 0.0167, 0.6898, 0]], "relaxed_in": "r²SCAN", "starting_structure": "a calculated one from the Materials Project"}, "values": {"net_doping_per_cm3": [1e+18, 1e+19, 1e+20, 1e+21], "seebeck_coefficient_microvolt_per_K": {"300 K": [-537, -340, -159, -74], "600 K": [-646, -449, -259, -119], "900 K": [-712, -514, -320, -145]}, "seebeck_coefficient_with_scattering_by_density_of_states_microvolt_per_K": {"300 K": [-490, -294, -119, 7], "600 K": [-575, -377, -185, -34], "900 K": [-630, -432, -237, -72]}, "seebeck_coefficient_by_axis_microvolt_per_K": {"a": {"300 K": [-538, -342, -158, -55], "600 K": [-635, -437, -246, -97], "900 K": [-695, -497, -302, -129]}, "c": {"300 K": [-534, -338, -160, -105], "600 K": [-668, -470, -284, -148], "900 K": [-739, -541, -346, -165]}}, "conductivity_over_relaxation_time_1e18_per_ohm_m_s": {"300 K": [0.021, 0.21, 2.0, 19], "600 K": [0.019, 0.19, 1.9, 17], "900 K": [0.017, 0.17, 1.7, 15]}, "conductivity_over_relaxation_time_by_axis_1e18_per_ohm_m_s": {"a": {"300 K": [0.021, 0.21, 2.1, 17], "600 K": [0.019, 0.19, 1.9, 14], "900 K": [0.016, 0.16, 1.6, 12]}, "c": {"300 K": [0.02, 0.2, 1.9, 22], "600 K": [0.02, 0.2, 2.0, 22], "900 K": [0.02, 0.2, 2.1, 21]}}, "fermi_level_above_the_conduction_band_bottom_eV": {"300 K": [-0.1, -0.04, 0.04, 0.22], "600 K": [-0.25, -0.13, 0.0, 0.19], "900 K": [-0.44, -0.26, -0.07, 0.15]}, "conductivity_mass_in_electron_masses": {"300 K": [1.4, 1.4, 1.4, 1.5], "600 K": [1.4, 1.4, 1.5, 1.6], "900 K": [1.6, 1.6, 1.6, 1.9]}, "seebeck_mass_in_electron_masses": {"300 K": [1.4, 1.4, 1.4, 2.6], "600 K": [1.6, 1.6, 1.7, 2.2], "900 K": [1.8, 1.8, 1.8, 1.9]}, "highest_power_factor_over_relaxation_time_1e10_W_per_m_K2_s": {"300 K": 10, "600 K": 24, "900 K": 32}, "doping_at_that_power_factor_per_cm3": {"300 K": 1e+21, "600 K": 1e+21, "900 K": 8e+20}, "seebeck_coefficient_at_that_power_factor_microvolt_per_K": {"300 K": -74, "600 K": -119, "900 K": -159}, "with_a_coefficient_of_at_least_100_microvolt_per_K": {"highest_power_factor_over_relaxation_time_1e10_W_per_m_K2_s": {"300 K": null}, "doping_at_that_power_factor_per_cm3": {"300 K": null}, "seebeck_coefficient_at_that_power_factor_microvolt_per_K": {"300 K": null}}, "gap_of_these_bands_eV": 2.92}, "ground_state": {"method": "r²SCAN", "program": "dft", "energy_above_hull_meV_per_atom": 0, "magnetic_order": "none"}, "notes_on_the_results": {"notes": ["The bands are r²SCAN's, corrected by a fit to HSE06's own levels at 35 k-points. Near the edges the fit misses a point that is left out of it by about 2 meV, on average.", "The bands have a gap of 2.92 eV, against a gap of 1.97 eV in r²SCAN with spin–orbit coupling.", "Within 0.3 eV of their bottom, the conduction bands have minima at Γ (one valley), at Z (one valley, 0.19 eV higher), at Z (one valley, 0.21 eV higher) and at M (one valley, 0.28 eV higher). Valleys with a barrier of under 15 meV between them count as one. Where two bands cross, the interpolation can make the crossing look like a valley.", "The sums count the calculated bands' states within 1.2 eV of the band edges, with BoltzTraP2's limit on the Fermi function's argument (fd._FD_XMAX) set to 60. For the second set, our script finds the mean squared velocity at each energy in bins of 0.005 meV, on up to eight randomly shifted k-meshes.", "BoltzTraP2 interpolated the bands from 217 k-points that symmetry leaves distinct, and misses further points near the edges by about 1 meV. The crystal's lattice planes lie up to 9.7 Å apart, so each k-point near a band edge was put on a line of 12 across the zone, at right angles to those planes. As a check, the sums were repeated with lines of half as many, with other random shifts. That changes the given tables of Seebeck coefficients and conductivities by 4% or less, with a coefficient's size taken as at least 86 μV/K and at most 500. Any that it changes by over 5%, or doesn't give, is null, as is an axis's coefficient wherever its conductivity is. So is any mass or power factor that rests on one, or itself changes by over 10%, or whose best doping isn't settled.", "The highest power factor is sought among the dopings of 10¹⁷ to 10²¹ per cm³ that give the coefficient the carriers' own sign, and leave the Fermi level within 0.5 eV of the gap. At 300 and 600 K it is still rising at one of those limits. At 300 K its coefficient is under 100 μV/K in size, so the carriers' own conduction of heat would leave a poor thermoelectric."]}, "run_times": {"this_property": ["r²SCAN+SOC single point with band energies, 6 runs (24 atoms, 24 k-points): from 8 s (bands at 4 k-points) to 35 s (bands at 58 k-points) on 16 vCPUs, summing to 1.9 min.", "Gaussian-process model of a hybrid's correction to the bands, 3 runs: 1 s each on 4 vCPUs (AMD EPYC), summing to 3 s.", "HSE06+SOC single point with band energies, 4 runs (24 atoms, 8 k-points, light settings): from 77 s (bands at 6 k-points) to 4.0 min (bands at 9 k-points) on 32 vCPUs (Intel Xeon), summing to 10 min.", "r²SCAN+SOC single point with band energies, 3 runs (24 atoms, 24 k-points): from 40 s (bands at 49 k-points) to 59 s (bands at 50 k-points) on 16 vCPUs (Intel Xeon), summing to 2.5 min.", "BoltzTraP2, band interpolation and Boltzmann transport, 2 runs (24 atoms, 12 bands): 16 s (117 irreducible k-points) and 17 s (217 irreducible k-points) on 4 vCPUs (AMD EPYC).", "BoltzTraP2, band interpolation and search for valleys (24 atoms, 12 bands, 74 irreducible k-points): 4 s on 4 vCPUs (AMD EPYC).", "Together these used 6.7 vCPU-hours."]}}